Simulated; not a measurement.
{"material": "amorphous SiO₂/largely crystalline HfO₂ with an oxide layer of 75% Sr and 25% Eu", "family": "dipole layers between amorphous silica and largely crystalline hafnia", "design": {"dopant": "Eu", "codopant": "Sr", "share": 75}, "added_cations_1e14_per_cm2": {"Eu": 1.81, "Sr": 5.44}, "method": "Learned potentials made this structure. NEP89 quenched the two films, and PET-MAD relaxed them, and then, with every mass set to 25 u, melted the middle of the stack at 5000 K, held it at 3200 K for 4.5 ps, cooled it to 1400 K in 9 ps and then to 100 K, and relaxed it. r²SCAN in VASP at 420 eV (PAW, Γ point, dipole correction) then relaxed it for up to 12 steps, towards 0.12 eV/Å. Atoms tagged 0 stayed where the potentials put them, and those tagged 2 moved as one body. A threshold shift is the vacuum step of a blank, which is the same stack with a layer of HfO₂, less this stack's. The learned potential is poor for open 4f shells, so it melted Y in place of Eu, and only the DFT relaxation tells the two apart. There Eu is trivalent, with its 4f electrons held in the core, so their levels are left out of the gap. Our DFT code has no PAW file of Eu, Gd or Yb with 4f in the core, so VASP calculated these cells. The undoped ones are our DFT code's.", "check_against_measurements": "This method missed its check: for six elements, differences between mean shifts were 0.32 V off, where 0.25 was allowed and predicting no change gives 0.44. That supports a large change's direction, and not its size. The other quantities are unchecked. No measured shift was compared for Eu. Measured with Sr alone, in other stacks: the most negative of five caps of unknown dose (Kirsch et al., Applied Physics Letters, 2008), whose shifts were 0.25 to 0.6 V in size (Sivasubramani et al., VLSI Symposium 2007).", "limits": "There is no silicon channel, gate metal or fixed charge, and the layer was put at the interface by hand. The potentials have no explicit long-range electrostatics. PET-MAD's energies favour large dipoles more than r²SCAN's do, so it probably exaggerates differences between layers. The slab's free faces can set its gap. The melt's height is fixed by an assumed volume for each oxide, which the added thickness mostly repeats.", "note": "This is one small glass. Its step scatters from glass to glass by 0.6 to 1.2 V, depending on the layer, so only the mean of many is a prediction. A state's shares are of its weight inside VASP's PAW spheres, and another division would give other shares.", "zero_of_the_shifts": "The blank only adds HfO₂ to HfO₂, which should shift nothing, yet its vacuum step lies 0.26 ± 0.05 V from that of the stack with no layer, for an unknown cause. So the zero of these shifts is unsure by about that much, and those from the blank were mostly more negative than the measured ones.", "threshold_shift_of_all_cells_V": {"mean": -1.008, "standard_error": 0.083, "cells": 128, "mean_from_the_stack_with_no_layer": -0.743}, "r2SCAN": {"vacuum_step_hafnia_less_silica_eV": -0.661, "slab_gap_eV": 4.122, "highest_filled_state_shares": {"Si": 0.0, "O": 0.94, "Hf": 0.06, "Sr": 0.0, "Eu": 0.0}, "lowest_empty_state_shares": {"Si": 0.0, "O": 0.18, "Hf": 0.73, "Sr": 0.04, "Eu": 0.05}, "threshold_shift_V": -0.94, "largest_force_left_eV_per_angstrom": 3.284, "dopants": {"Eu": {"effective_coordination_number": 4.19, "oxygen_bond_angstrom": 2.234, "share_of_its_oxygens_on_Si": 0.38, "share_of_its_oxygens_on_Hf": 0.5}, "Sr": {"effective_coordination_number": 5.63, "oxygen_bond_angstrom": 2.587, "share_of_its_oxygens_on_Si": 0.45, "share_of_its_oxygens_on_Hf": 0.61}}, "Si_O_Si_bridges": 43, "oxygens_on_one_Si": 10, "O_O_bonds": 0}, "structure_from_the_learned_potentials": {"cell_angstrom": [10.5, 10.5, 29.0], "elements": "Si Si Si Si O Si O O O O O O O O Si O Si O O O O Si Si O Si O Si Si O Si O Si O O Si O O Si Si O Si O O O Si O Si O O O O O O O O Si O O O Si O O O O O O Si O O O Si O O O O Hf Hf Hf O O Hf O Hf O Hf O O Hf O O Hf Hf O O Hf Hf O O Hf Hf O O O O Hf O O Hf O Hf O O Hf O O O O O O O Hf O O O O Hf Hf O O O O O Hf Hf O O O O O O O O Hf Hf O Sr O O Sr O Eu Sr Sr Sr Eu O O O O O Sr", "tags": "10110101010010101001100110010000001010010001110011011111001011010101111012222222211112211112212111111122111221212121221211121121221112221212222211111111111111111", "positions_angstrom": [[5.12, 10.017, 11.844], [0.029, 0.477, 6.234], [4.142, 2.274, 11.8], [1.894, 2.331, 9.914], [0.359, 4.674, 5.595], [9.324, 2.596, 11.04], [9.82, 3.483, 7.617], [8.99, 1.051, 11.59], [0.684, 6.24, 7.805], [6.756, 9.978, 11.792], [0.181, 1.954, 5.583], [3.672, 9.9, 7.887], [0.097, 7.629, 10.003], [10.15, 7.222, 5.606], [4.296, 3.854, 9.492], [7.643, 7.976, 5.684], [10.366, 6.202, 9.233], [6.54, 6.491, 7.482], [8.519, 3.264, 5.314], [4.546, 10.142, 10.332], [1.369, 9.304, 11.973], [5.299, 6.483, 8.494], [2.772, 0.63, 7.285], [2.68, 3.794, 9.777], [8.276, 10.111, 11.284], [7.267, 3.893, 7.537], [9.726, 9.904, 8.755], [1.46, 4.396, 14.577], [4.418, 3.445, 7.986], [9.18, 8.419, 6.111], [9.658, 9.838, 5.435], [4.358, 3.107, 6.415], [4.987, 6.878, 5.404], [2.139, 1.494, 8.513], [1.039, 5.661, 11.952], [1.559, 10.446, 6.443], [4.592, 8.739, 12.657], [0.732, 6.16, 6.175], [6.57, 6.749, 5.894], [5.149, 7.94, 9.172], [3.713, 6.039, 6.066], [9.44, 8.628, 7.73], [3.912, 6.239, 7.67], [4.978, 2.736, 10.443], [3.972, 9.085, 9.264], [2.5, 6.359, 11.943], [8.556, 4.02, 8.492], [9.779, 0.637, 7.679], [4.765, 0.971, 12.529], [0.097, 6.745, 12.757], [2.232, 6.563, 5.673], [0.353, 2.411, 10.402], [5.097, 5.323, 9.732], [9.101, 8.956, 12.035], [8.382, 3.112, 9.817], [9.472, 7.865, 13.192], [7.074, 5.351, 5.244], [8.817, 5.601, 8.815], [9.205, 3.438, 12.361], [9.993, 3.36, 6.006], [0.414, 5.25, 10.48], [2.641, 1.746, 11.279], [3.708, 4.437, 5.718], [0.582, 10.026, 9.59], [3.584, 1.677, 6.326], [1.181, 4.358, 12.945], [7.146, 3.866, 5.912], [2.311, 5.717, 14.96], [2.615, 8.379, 9.765], [8.4, 9.94, 9.683], [1.205, 8.796, 10.475], [5.812, 2.971, 5.682], [10.133, 8.754, 14.41], [0.719, 6.658, 23.704], [7.723, 6.658, 23.696], [4.222, 0.039, 22.226], [5.972, 2.704, 23.326], [7.722, 0.041, 22.228], [5.972, 4.174, 21.934], [9.474, 6.703, 21.741], [9.471, 2.703, 23.333], [5.26, 2.539, 15.436], [5.928, 1.343, 19.561], [6.114, 5.885, 17.915], [3.538, 2.336, 16.312], [5.973, 6.702, 21.741], [9.472, 4.175, 21.942], [4.059, 9.685, 17.094], [4.24, 5.381, 20.109], [4.081, 8.153, 15.856], [7.087, 7.699, 18.104], [7.722, 5.289, 22.223], [7.718, 3.851, 23.754], [2.299, 2.301, 18.279], [0.722, 5.291, 22.229], [9.157, 9.816, 15.923], [8.033, 2.996, 15.964], [7.592, 0.254, 20.109], [2.745, 4.397, 19.086], [9.834, 2.778, 16.64], [4.24, 0.196, 20.147], [10.266, 9.376, 17.497], [2.468, 1.455, 21.744], [2.471, 9.427, 21.942], [9.376, 3.695, 19.613], [9.876, 2.008, 18.602], [3.171, 0.427, 15.839], [0.72, 0.041, 22.229], [5.974, 1.451, 21.743], [6.768, 1.462, 16.166], [2.468, 6.706, 21.745], [4.109, 3.614, 12.657], [4.222, 5.29, 22.225], [9.587, 4.543, 17.889], [4.224, 6.656, 23.699], [5.25, 0.926, 17.573], [9.471, 9.426, 21.937], [4.223, 3.849, 23.752], [2.432, 6.195, 18.317], [5.973, 9.424, 21.937], [6.032, 4.514, 19.405], [7.206, 2.871, 19.043], [3.774, 4.139, 17.328], [0.721, 1.409, 23.704], [8.592, 8.327, 19.192], [9.297, 10.317, 19.044], [2.472, 2.703, 23.329], [7.84, 8.139, 16.382], [7.72, 9.1, 23.754], [0.719, 9.101, 23.755], [0.632, 0.03, 20.094], [10.151, 1.117, 15.497], [2.383, 0.79, 19.543], [2.47, 7.954, 23.33], [4.222, 9.098, 23.753], [0.722, 3.851, 23.756], [4.661, 2.951, 19.62], [7.722, 1.408, 23.703], [2.634, 9.622, 18.424], [4.221, 1.407, 23.698], [2.472, 4.176, 21.94], [9.471, 1.454, 21.747], [5.972, 7.952, 23.326], [9.471, 7.952, 23.327], [8.168, 7.036, 13.579], [0.724, 1.225, 13.21], [7.321, 0.034, 14.973], [8.113, 0.426, 17.438], [2.317, 8.166, 13.861], [5.454, 8.722, 18.328], [4.463, 5.668, 12.403], [6.302, 8.315, 14.374], [0.078, 6.854, 18.442], [3.715, 7.812, 19.879], [4.168, 5.968, 16.197], [7.835, 5.098, 20.124], [5.291, 6.0, 14.29], [2.199, 2.986, 14.963], [0.001, 4.233, 15.306], [0.743, 4.6, 20.003], [8.269, 4.689, 14.117]]}, "structure_after_r2SCAN": {"cell_angstrom": [10.5, 10.5, 29.0], "elements": "Si Si Si Si O Si O O O O O O O O Si O Si O O O O Si Si O Si O Si Si O Si O Si O O Si O O Si Si O Si O O O Si O Si O O O O O O O O Si O O O Si O O O O O O Si O O O Si O O O O Hf Hf Hf O O Hf O Hf O Hf O O Hf O O Hf Hf O O Hf Hf O O Hf Hf O O O O Hf O O Hf O Hf O O Hf O O O O O O O Hf O O O O Hf Hf O O O O O Hf Hf O O O O O O O O Hf Hf O Sr O O Sr O Eu Sr Sr Sr Eu O O O O O Sr", "tags": "10110101010010101001100110010000001010010001110011011111001011010101111012222222211112211112212111111122111221212121221211121121221112221212222211111111111111111", "positions_angstrom": [[5.174, 9.938, 11.804], [0.029, 0.477, 6.234], [4.162, 2.156, 11.796], [1.898, 2.304, 9.927], [0.359, 4.674, 5.595], [9.327, 2.63, 11.069], [9.82, 3.483, 7.617], [8.975, 1.094, 11.635], [0.684, 6.24, 7.805], [6.815, 9.855, 11.796], [0.181, 1.954, 5.583], [3.672, 9.9, 7.887], [0.102, 7.605, 9.985], [10.15, 7.222, 5.606], [4.308, 3.848, 9.492], [7.643, 7.976, 5.684], [10.364, 6.183, 9.216], [6.54, 6.491, 7.482], [8.519, 3.264, 5.314], [4.598, 10.119, 10.297], [1.465, 9.244, 11.907], [5.299, 6.483, 8.494], [2.772, 0.63, 7.285], [2.703, 3.765, 9.82], [8.327, 10.13, 11.303], [7.267, 3.893, 7.537], [9.726, 9.904, 8.755], [1.645, 4.22, 14.382], [4.418, 3.445, 7.986], [9.18, 8.419, 6.111], [9.658, 9.838, 5.435], [4.358, 3.107, 6.415], [4.987, 6.878, 5.404], [2.139, 1.494, 8.513], [1.124, 5.568, 11.848], [1.559, 10.446, 6.443], [4.616, 8.663, 12.585], [0.732, 6.16, 6.175], [6.57, 6.749, 5.894], [5.176, 7.947, 9.137], [3.713, 6.039, 6.066], [9.44, 8.628, 7.73], [3.912, 6.239, 7.67], [5.013, 2.794, 10.507], [3.995, 9.07, 9.241], [2.584, 6.262, 11.797], [8.556, 4.02, 8.492], [9.779, 0.637, 7.679], [4.84, 0.88, 12.498], [0.236, 6.702, 12.65], [2.232, 6.563, 5.673], [0.377, 2.392, 10.466], [5.12, 5.308, 9.704], [9.259, 9.028, 12.008], [8.413, 3.066, 9.778], [9.609, 7.824, 13.075], [7.074, 5.351, 5.244], [8.817, 5.601, 8.815], [9.098, 3.604, 12.278], [9.993, 3.36, 6.006], [0.449, 5.199, 10.395], [2.696, 1.619, 11.209], [3.708, 4.437, 5.718], [0.602, 9.998, 9.564], [3.584, 1.677, 6.326], [1.259, 4.223, 12.777], [7.146, 3.866, 5.912], [2.645, 5.487, 14.612], [2.637, 8.338, 9.695], [8.421, 9.976, 9.696], [1.236, 8.75, 10.413], [5.812, 2.971, 5.682], [10.273, 8.658, 14.324], [0.756, 6.336, 23.418], [7.759, 6.335, 23.41], [4.259, -0.283, 21.94], [6.008, 2.381, 23.04], [7.758, -0.282, 21.942], [6.008, 3.852, 21.648], [9.51, 6.38, 21.455], [9.507, 2.381, 23.047], [5.415, 2.416, 15.313], [5.841, 0.977, 19.304], [6.233, 5.758, 17.708], [3.71, 2.07, 16.152], [6.009, 6.379, 21.455], [9.509, 3.852, 21.656], [4.049, 9.452, 16.788], [4.321, 5.08, 19.815], [4.155, 7.894, 15.61], [7.147, 7.563, 17.869], [7.759, 4.966, 21.937], [7.754, 3.529, 23.468], [2.306, 2.106, 18.025], [0.758, 4.968, 21.943], [9.201, 9.721, 15.788], [8.285, 2.843, 15.741], [7.593, 0.031, 19.864], [2.843, 4.087, 18.886], [10.07, 2.7, 16.413], [4.236, -0.194, 19.877], [10.324, 9.195, 17.329], [2.505, 1.132, 21.458], [2.507, 9.105, 21.656], [9.612, 3.534, 19.383], [9.884, 1.861, 18.36], [3.205, 0.213, 15.503], [0.756, -0.281, 21.943], [6.01, 1.129, 21.457], [6.908, 1.465, 16.249], [2.504, 6.383, 21.459], [4.018, 3.393, 12.78], [4.258, 4.967, 21.939], [9.712, 4.426, 17.68], [4.26, 6.334, 23.413], [5.084, 0.695, 17.308], [9.507, 9.103, 21.651], [4.259, 3.526, 23.466], [2.515, 5.825, 17.98], [6.009, 9.101, 21.651], [5.97, 4.079, 18.912], [6.736, 2.411, 18.001], [4.211, 3.796, 17.331], [0.758, 1.086, 23.418], [8.656, 8.078, 18.994], [9.335, 10.053, 18.885], [2.508, 2.38, 23.043], [7.969, 7.926, 16.171], [7.757, 8.777, 23.468], [0.755, 8.778, 23.468], [0.705, -0.198, 19.83], [10.276, 0.956, 15.404], [2.434, 0.539, 19.268], [2.507, 7.631, 23.044], [4.259, 8.776, 23.467], [0.758, 3.529, 23.47], [4.567, 2.548, 19.617], [7.758, 1.086, 23.417], [2.643, 9.379, 18.126], [4.257, 1.084, 23.412], [2.508, 3.853, 21.654], [9.507, 1.132, 21.461], [6.008, 7.629, 23.04], [9.507, 7.63, 23.041], [8.275, 7.021, 13.365], [0.896, 0.857, 13.178], [7.372, 0.002, 14.988], [8.144, 0.108, 17.353], [2.452, 8.017, 13.729], [5.503, 8.584, 18.024], [4.506, 5.409, 12.424], [6.41, 8.242, 14.211], [0.214, 6.753, 17.932], [3.79, 7.53, 19.594], [4.397, 5.7, 16.074], [7.751, 4.393, 19.833], [5.659, 5.774, 14.206], [2.287, 2.801, 14.888], [0.228, 4.242, 15.195], [0.851, 4.336, 19.78], [8.148, 4.72, 14.119]]}, "run_times": ["melt and quench of 2 cells with the learned potential PET-MAD, 64 runs (161 atoms): 1,931 to 5,747 s each on 4 vCPUs (AMD EPYC, Intel Xeon).", "r²SCAN relaxation in VASP, 128 runs (161 atoms): 1,063 to 5,224 s each on 16 vCPUs (AMD EPYC, Intel Xeon).", "HSE06 single point in VASP, 4 runs (161 atoms): 1,303 to 2,457 s each on 16 vCPUs (AMD EPYC, Intel Xeon)."]}